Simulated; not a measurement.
{"conductor": "NbSi2 (C40)", "space_group": "P6_222 (180)", "shape": "a free-standing (10-10) film with both faces ending in Si that, as cut, lies 0.66 Å above the next layer, of Si", "atoms_in_the_bare_cut's_repeat": "Nb11Si24", "nominal_thickness_nm_at_r²SCAN's_lattice": 1.62, "series": ["The (10-10) films of NbSi2 (C40) with both faces ending in Si that, as cut, lies 0.66 Å above the next layer, of Si", "Conductors' bare films of about 1.8 nm in thickness"], "about": "The ballistic conductance counts the channels that are open along the current, with the atoms at rest. It's the most that this perfect periodic structure could pass, with ideal contacts, and isn't a resistivity: a real line conducts far less once it's longer than a mean free path, and roughness can scatter its surface's states most.", "method": "Plane-wave PAW DFT in VASP, in r²SCAN, PBEsol, RPBE and PBEsol+SOC, at 450 eV, with the datasets Si and Nb_pv, about 15 Å of vacuum and no dipole correction. The structure is r²SCAN's, and in PBEsol and RPBE it's scaled evenly to that method's own bulk volume, without being relaxed again. PBEsol+SOC adds spin–orbit coupling to PBEsol's converged potential, without further self-consistency. The self-consistent run, which gives the work function, has a Gaussian smearing of 0.06 eV, and k-points that span 60 Å or more. In its fixed potential we took the bands and their slopes at 70 k-points in r²SCAN. Our own script then continued each level linearly across its cell of that mesh, found the chemical potential at 300 K, and averaged the number of open channels over the electrons' energies. The bulk's values are calculated likewise, along the same direction. The nominal thickness is that of a layer that holds the conductor's atoms at the bulk's mean volume for an atom. The excess energy is at 0 K, over as much of the bulk crystal as its atoms make, with the rest as diamond Si. That is a lower bound, as the conductor may form a richer compound before it can stand beside that element. 1 fΩ m² is 10⁻¹⁵ Ω m², and one quantum is 77.5 µS.", "structure_found_by": "It's a flat cut through the crystal. It keeps r²SCAN's bulk lattice along its plane, in the shortest repeat. PBEsol relaxed all its atoms, both as cut and from a shaken start with no symmetry. The shaken one ended no lower, to within 10 meV, so r²SCAN then relaxed the other. Longer repeats and other packings weren't searched, so it needn't be the lowest form, and a real film might reconstruct or break up. r²SCAN's relaxation has 0.1 eV of smearing, and k-points that span 40 Å or more. With those it also tried a start with parallel moments and one with mixed signs. No moment of 0.1 μB stayed that lowers the cell by 3 meV, so the final runs start with no spin.", "tests": "Our sums gave free electrons' exact conductance within 1% in one, two and three dimensions, but they can miscount at a node or a small gap, usually upwards, unless the mesh there is very fine. Several metals' bulk conductances are within about 1% of those that a second code, our DFT code, gave by another method, and CoSi's and CuAl2's within 3%. A finer mesh moved most tested bulks' by at most about 1%. In seven films, of Cu, Ru, Mo, NiAl, MoP, CoSi and NbAs, a cutoff of 600 eV, 5 Å more vacuum, denser k-points or a finer mesh for the bands moved r²SCAN's conductance by at most 1.1%, its excess energy by 0.4% and its work function by 0.03 eV (0.7%). ", "lab_check": "The conductance hasn't been checked against measurements. The work functions missed our check, on 24 clean faces of ten elements, in films of 1.5 nm or more, against Derry, Kern and Worth's recommended values (as arXiv:1902.07811 quotes them). On average r²SCAN's were 0.28 eV (5.9%) off, PBEsol's 0.20 eV (4.2%) and RPBE's 0.41 eV (8.7%), mostly too low, where our mark was 5%. Their changes between faces were 38 to 43% off, against a mark of 35%, though about 89% had the right sign.", "results": {"r²SCAN": {"ballistic_conductance_along": {"[1-210]": {"in_quanta_of_2e2_over_h_per_nm_of_width": 4.75, "per_area_of_the_cross_section_per_fOhm_m2": 0.227, "the_bulk's_per_fOhm_m2": 0.358, "over_the_bulk's": 0.636, "quanta_with_the_chemical_potential_shifted_by_eV": {"-0.2": 5.13, "-0.1": 4.53, "+0.1": 3.83, "+0.2": 4.19}, "conductivity_over_the_bulk's_if_all_states_had_one_lifetime": 0.374}, "[0001]": {"in_quanta_of_2e2_over_h_per_nm_of_width": 5.73, "per_area_of_the_cross_section_per_fOhm_m2": 0.275, "the_bulk's_per_fOhm_m2": 0.338, "over_the_bulk's": 0.812, "quanta_with_the_chemical_potential_shifted_by_eV": {"-0.2": 4.57, "-0.1": 4.53, "+0.1": 5.19, "+0.2": 4.1}, "conductivity_over_the_bulk's_if_all_states_had_one_lifetime": 0.305}}, "density_of_states_at_the_chemical_potential_per_eV_and_atom_of_the_conductor": 0.494, "the_bulk's_density_of_states": 0.327, "work_function_eV": 4.41, "excess_energy_eV_per_atom": 0.223, "excess_energy_per_nominal_surface_J_m2": 1.97}, "PBEsol": {"lengths_scaled_by": 0.9958, "ballistic_conductance_along": {"[1-210]": {"in_quanta_of_2e2_over_h_per_nm_of_width": 4.82, "per_area_of_the_cross_section_per_fOhm_m2": 0.232, "the_bulk's_per_fOhm_m2": 0.36, "over_the_bulk's": 0.644, "quanta_with_the_chemical_potential_shifted_by_eV": {"-0.2": 5.26, "-0.1": 4.68, "+0.1": 3.99, "+0.2": 4.6}, "conductivity_over_the_bulk's_if_all_states_had_one_lifetime": 0.37}, "[0001]": {"in_quanta_of_2e2_over_h_per_nm_of_width": 6.06, "per_area_of_the_cross_section_per_fOhm_m2": 0.291, "the_bulk's_per_fOhm_m2": 0.351, "over_the_bulk's": 0.829, "quanta_with_the_chemical_potential_shifted_by_eV": {"-0.2": 4.74, "-0.1": 4.64, "+0.1": 5.19, "+0.2": 4.4}, "conductivity_over_the_bulk's_if_all_states_had_one_lifetime": 0.323}}, "density_of_states_at_the_chemical_potential_per_eV_and_atom_of_the_conductor": 0.537, "the_bulk's_density_of_states": 0.353, "work_function_eV": 4.39, "excess_energy_eV_per_atom": 0.228, "excess_energy_per_nominal_surface_J_m2": 2.04}, "RPBE": {"lengths_scaled_by": 1.0076, "ballistic_conductance_along": {"[1-210]": {"in_quanta_of_2e2_over_h_per_nm_of_width": 4.88, "per_area_of_the_cross_section_per_fOhm_m2": 0.232, "the_bulk's_per_fOhm_m2": 0.354, "over_the_bulk's": 0.655, "quanta_with_the_chemical_potential_shifted_by_eV": {"-0.2": 5.43, "-0.1": 4.75, "+0.1": 4.0, "+0.2": 4.53}, "conductivity_over_the_bulk's_if_all_states_had_one_lifetime": 0.389}, "[0001]": {"in_quanta_of_2e2_over_h_per_nm_of_width": 5.85, "per_area_of_the_cross_section_per_fOhm_m2": 0.278, "the_bulk's_per_fOhm_m2": 0.34, "over_the_bulk's": 0.818, "quanta_with_the_chemical_potential_shifted_by_eV": {"-0.2": 4.55, "-0.1": 4.5, "+0.1": 5.06, "+0.2": 4.15}, "conductivity_over_the_bulk's_if_all_states_had_one_lifetime": 0.316}}, "density_of_states_at_the_chemical_potential_per_eV_and_atom_of_the_conductor": 0.54, "the_bulk's_density_of_states": 0.365, "work_function_eV": 4.29, "excess_energy_eV_per_atom": 0.197, "excess_energy_per_nominal_surface_J_m2": 1.72}, "PBEsol+SOC": {"lengths_scaled_by": 0.9958, "ballistic_conductance_along": {"[1-210]": {"in_quanta_of_2e2_over_h_per_nm_of_width": 4.55, "per_area_of_the_cross_section_per_fOhm_m2": 0.219, "the_bulk's_per_fOhm_m2": 0.36, "over_the_bulk's": 0.607, "quanta_with_the_chemical_potential_shifted_by_eV": {"-0.2": 5.18, "-0.1": 4.57, "+0.1": 3.78, "+0.2": 4.51}, "conductivity_over_the_bulk's_if_all_states_had_one_lifetime": 0.336}, "[0001]": {"in_quanta_of_2e2_over_h_per_nm_of_width": 5.82, "per_area_of_the_cross_section_per_fOhm_m2": 0.28, "the_bulk's_per_fOhm_m2": 0.351, "over_the_bulk's": 0.797, "quanta_with_the_chemical_potential_shifted_by_eV": {"-0.2": 4.68, "-0.1": 4.56, "+0.1": 5.13, "+0.2": 4.43}, "conductivity_over_the_bulk's_if_all_states_had_one_lifetime": 0.307}}, "density_of_states_at_the_chemical_potential_per_eV_and_atom_of_the_conductor": 0.532, "the_bulk's_density_of_states": 0.354}}, "agreement_on_the_conductance_per_area": {"[1-210]": {"range_across_methods_as_percent_of_their_mean": 6, "it_is": "below the bulk's in every method"}, "[0001]": {"range_across_methods_as_percent_of_their_mean": 6, "it_is": "below the bulk's in every method"}}, "inside_the_film": {"about": "In r²SCAN. The shares of the conductance along [1-210] weigh each state by its projections on the atoms' spheres, which favour d orbitals.", "layers": 23, "spacings_of_the_top_layers_in_the_bulk_and_here_A": [[0.658, 0.505], [0.764, 0.612], [0.764, 0.719]], "percent_of_the_conductance_by_layer_from_the_top": [["Si2", 4.1], ["Si", 0.8], ["Nb2", 15.2], ["Si", 1.0], ["Si2", 0.9], ["Nb", 6.6], ["Si2", 1.0], ["Si", 0.7], ["Nb2", 13.9], ["Si", 0.6], ["Si2", 0.9], ["Nb", 8.8], ["Si2", 0.9], ["Si", 0.6], ["Nb2", 13.9], ["Si", 0.7], ["Si2", 1.0], ["Nb", 6.6], ["Si2", 0.9], ["Si", 1.0], ["Nb2", 15.2], ["Si", 0.8], ["Si2", 4.1]]}, "structure_in_r²SCAN": {"repeat_A": [[4.8062, 0.0, 0.0], [0.0, 6.5891, 0.0]], "currents'_directions": {"[1-210]": [1.0, 0.0, 0.0], "[0001]": [0.0, 1.0, 0.0]}, "atoms_A": [["Si", 3.723, 3.041, 7.791], ["Si", 1.083, 5.745, 7.791], ["Si", 2.403, 7.687, 8.296], ["Nb", 1.231, 3.322, 8.908], ["Nb", 3.575, 5.464, 8.908], ["Si", 4.806, 7.687, 9.628], ["Si", 5.941, 5.499, 10.347], ["Si", 3.671, 3.286, 10.347], ["Nb", 2.403, 7.687, 11.028], ["Si", 5.948, 3.283, 11.621], ["Si", 3.664, 5.503, 11.621], ["Si", 4.806, 7.687, 12.321], ["Nb", 3.606, 3.309, 13.068], ["Nb", 1.201, 5.477, 13.068], ["Si", 2.403, 7.687, 13.824], ["Si", 3.545, 5.495, 14.499], ["Si", 1.261, 3.291, 14.499], ["Nb", 4.806, 7.687, 15.15], ["Si", 3.545, 3.291, 15.801], ["Si", 1.261, 5.495, 15.801], ["Si", 2.403, 7.687, 16.476], ["Nb", 1.201, 3.309, 17.232], ["Nb", 3.606, 5.477, 17.232], ["Si", 4.806, 7.687, 17.979], ["Si", 5.948, 5.503, 18.679], ["Si", 3.664, 3.283, 18.679], ["Nb", 2.403, 7.687, 19.272], ["Si", 5.941, 3.286, 19.953], ["Si", 3.671, 5.499, 19.953], ["Si", 4.806, 7.687, 20.672], ["Nb", 3.575, 3.322, 21.392], ["Nb", 1.231, 5.464, 21.392], ["Si", 2.403, 7.687, 22.004], ["Si", 3.723, 5.745, 22.509], ["Si", 1.083, 3.041, 22.509]]}, "run_times": ["r²SCAN relaxation of a bulk crystal, in VASP, 4 runs (2 to 9 atoms): 14 to 308 s each on 16 vCPUs (AMD EPYC, Intel Xeon).", "r²SCAN bands of a bulk crystal, in VASP (9 atoms): 323 s on 32 vCPUs (AMD EPYC).", "PBEsol relaxation of a bulk crystal, in VASP, 4 runs (2 to 9 atoms): 5 to 167 s each on 16 vCPUs (AMD EPYC, Intel Xeon).", "PBEsol bands of a bulk crystal, in VASP (9 atoms): 148 s on 32 vCPUs (AMD EPYC).", "RPBE relaxation of a bulk crystal, in VASP, 4 runs (2 to 9 atoms): 10 to 211 s each on 16 vCPUs (AMD EPYC, Intel Xeon).", "RPBE bands of a bulk crystal, in VASP (9 atoms): 191 s on 32 vCPUs (Intel Xeon).", "PBEsol bands with spin–orbit coupling of a bulk crystal, in VASP (9 atoms): 907 s on 32 vCPUs (AMD EPYC).", "PBEsol relaxation of a film, in VASP, 2 runs (35 atoms): 1,495 to 2,205 s each on 32 vCPUs (AMD EPYC).", "r²SCAN relaxation of a film, in VASP (35 atoms): 3,011 s on 32 vCPUs (Intel Xeon).", "r²SCAN single point of a film, in VASP, 2 runs (35 atoms): 5,153 to 8,330 s each on 32 vCPUs (AMD EPYC, Intel Xeon).", "r²SCAN bands of a film, in VASP (35 atoms): 3,919 s on 32 vCPUs (Intel Xeon).", "r²SCAN single point of a bulk crystal, in VASP, 2 runs (2 to 9 atoms): 27 to 406 s each on 16 vCPUs (AMD EPYC).", "PBEsol bands of a film, in VASP (35 atoms): 1,617 s on 32 vCPUs (Intel Xeon).", "PBEsol single point of a bulk crystal, in VASP, 2 runs (2 to 9 atoms): 9 to 169 s each on 16 vCPUs (AMD EPYC, Intel Xeon).", "RPBE bands of a film, in VASP (35 atoms): 2,165 s on 32 vCPUs (AMD EPYC).", "RPBE single point of a bulk crystal, in VASP, 2 runs (2 to 9 atoms): 9 to 231 s each on 16 vCPUs (AMD EPYC).", "PBEsol bands with spin–orbit coupling of a film, in VASP (35 atoms): 6,043 s on 32 vCPUs (AMD EPYC)."]}